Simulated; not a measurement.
{"stack_from_the_bottom_up": "Au(111) | Ru(0001)", "subject": "The electrical resistance and the adhesion of a clean, sharp join of two conductors, as at the floor of a via in a chip's wiring.", "series": ["Sharp joins with Au(111) (what changes is the other conductor, and with it the match of the lattices)", "Sharp joins with Ru(0001) (what changes is the other conductor, and with it the match of the lattices)"], "method": {"structure": "Plane-wave PAW r²SCAN in our DFT code, at 0 K, with a smooth cutoff centred on 450 eV and no spin–orbit coupling. The slab has 145 atoms and 99 Å², with vacuum beyond it and a dipole correction. Its crystals share one plane lattice, at which each bulk was relaxed along the normal. Each lead's outer planes keep that bulk's spacing, and the upper ones move as one block. The rest was relaxed with 8 k-points in the plane and 0.2 eV of Gaussian smearing, without spin.", "search": "The learned potentials PET-MAD-XS and PET-MAD proposed forms, in 360 relaxations and short anneals. Those varied each crystal's translation and twin, and the number of each lead's atoms at its face (by whole formula units), which come from or go to its bulk. 2 of 2 independent searches ended within 0.01 J/m² of PET-MAD's lowest. r²SCAN relaxed 8 forms, and the lowest that kept both leads' crystals whole is given. The faces, their terminations and orientation, and the repeat were chosen, and not searched. The interfaces were kept sharp, so mixing and reaction weren't tried.", "resistance": "Landauer transmission at zero bias between two semi-infinite perfect crystals, from plane-wave PAW DFT in our DFT code, in r²SCAN, PBEsol, LAK (the meta-GGA of Lebeda, Aschebrock and Kümmel) and PBEsol+SOC (with spin–orbit coupling), all on one structure. The junction's potential comes from a slab of 293 atoms, with about 15 Å or more of each crystal, k-points that span 38 Å or more, a Gaussian smearing of 0.1 eV and no search for lower electronic states. Each crystal's potential comes from a bulk run of its own. The plane waves fade out smoothly around 450 eV in r²SCAN, 360 eV in PBEsol, 570 eV in LAK and 360 eV in PBEsol+SOC. The conductance per area, G, is averaged over the electrons' energies at 300 K, with the atoms at rest, and is summed over 52 inequivalent k-points in r²SCAN, on a fixed mesh of 10×10. With G₁ and G₂ the perfect crystals' ballistic conductances, the specific resistance is 1/G − (1/G₁ + 1/G₂)/2, a formula that takes the arriving electrons' directions to be randomised. 1 fΩ m² is 10⁻¹⁵ Ω m².", "adhesion": "The work of adhesion parts two materials. A bare lead is left with a perfect, pure face, for which any atoms come from or go to its bulk. Each half keeps the stack's plane lattice, and was shaken and relaxed by r²SCAN, with no search for reconstructions. The energies are single points with 16 k-points and 0.15 eV of smearing, extrapolated to none, each with a search for lower electronic states, which tries other magnetic orders in r²SCAN only. PBEsol and RPBE use r²SCAN's structures, scaled evenly to their own mean volume of the two leads."}, "checks_and_errors": {"resistance": "This method missed its lab check. On sharp joins of 27 pairs of elemental metals, the main method differed from the resistances measured in cold, mostly sputtered multilayers by a factor of 1.8 on average, with 16 too high, and several off by over threefold. A magnet counted by a quarter of the sum of its two spins' resistances. Without the 4 pairs that mix most in those samples the mean factor was 1.6. Where two pairs' measurements differ by over 75%, it ordered them rightly 83% of the time. Through a layer of h-BN it was many orders of magnitude under the one measurement, whose transferred sheet may not have been in clean contact. We found no usable measurement for a conducting liner, a residue or a compound's join. As a second code, SIESTA with TBtrans repeated 88 of our smaller junctions in PBEsol, on the same structures and by the same formula. Of those, 53 had a liner or residue, and 81 were drawn at random. It gave no result on 2 more. It hadn't finished 2 more. Our DFT code's whole resistance differed from SIESTA's by a median 1.9%, and by at most 17%.", "adhesion": "Works of adhesion missed our lab check, on 12 similar pairs, nearly all with Cu. Clean cells at 0 K differed from the measurements, most of which were made hot, by 99% of their size on average (10 too high).", "our_tests_of_these_stacks": "In 12 stacks, longer leads with refined k-points moved the resistance by under 4%, but by 9% through graphene. In eight, denser k-points moved the work by under 1%. Relaxing 4 Å more of each lead moved the work by up to 3%, and the resistance by up to 4% in six joins and by 5, 9 and 21% through three crystalline films. In 12 joins drawn at random, a search of twice the effort from another seed found a form over 0.01 J/m² lower once, by 0.02 J/m². Another orientation can change both values far more.", "limits": "A real join is often rough, mixed or contaminated. A small repeat has no widely spaced misfit dislocations, and fixes the crystals' orientation and strain."}, "layers_in_r²SCAN": {"lower Au": {"crystal": "fcc", "surface_cells": 13, "principal_strains_in_the_plane_percent": [1.4, 1.4], "strain_along_the_normal_percent": -2.1}, "upper Ru": {"crystal": "hcp", "surface_cells": 16, "principal_strains_in_the_plane_percent": [-1.4, -1.4], "strain_along_the_normal_percent": 0.8, "least_angle_between_its_closest_rows_and_those_of_the_crystal_below_deg": 14}, "atoms_added_to_the_lower_and_the_upper_lead's_perfect_face": [0, 0]}, "resistance": {"by_method": {"r²SCAN": {"specific_resistance_fOhm_m2": 1.36, "conductance_per_fOhm_m2": 0.4463, "perfect_crystal's_ballistic_conductance_per_fOhm_m2": {"lower Au": 0.854, "upper Ru": 1.71}, "percent_of_channels_reflected": {"lower Au": 47.7, "upper Ru": 73.8}, "percent_that_must_reflect_for_want_of_a_channel_at_the_same_wavevector_of_this_cell": {"lower Au": 0.0, "upper Ru": 50.0}, "change_in_the_resistance_on_every_other_k_point_percent": -5.9}, "PBEsol": {"specific_resistance_fOhm_m2": 1.36, "conductance_per_fOhm_m2": 0.4455, "perfect_crystal's_ballistic_conductance_per_fOhm_m2": {"lower Au": 0.851, "upper Ru": 1.7}, "percent_of_channels_reflected": {"lower Au": 47.6, "upper Ru": 73.8}, "percent_that_must_reflect_for_want_of_a_channel_at_the_same_wavevector_of_this_cell": {"lower Au": 0.0, "upper Ru": 50.0}, "change_in_the_resistance_on_every_other_k_point_percent": -2.7}, "LAK": {"specific_resistance_fOhm_m2": 1.37, "conductance_per_fOhm_m2": 0.446, "perfect_crystal's_ballistic_conductance_per_fOhm_m2": {"lower Au": 0.856, "upper Ru": 1.71}, "percent_of_channels_reflected": {"lower Au": 47.9, "upper Ru": 73.9}, "percent_that_must_reflect_for_want_of_a_channel_at_the_same_wavevector_of_this_cell": {"lower Au": 0.0, "upper Ru": 50.0}, "change_in_the_resistance_on_every_other_k_point_percent": -4.4}, "PBEsol+SOC": {"specific_resistance_fOhm_m2": 1.32, "conductance_per_fOhm_m2": 0.4539, "perfect_crystal's_ballistic_conductance_per_fOhm_m2": {"lower Au": 0.847, "upper Ru": 1.68}, "percent_of_channels_reflected": {"lower Au": 46.4, "upper Ru": 73.0}, "percent_that_must_reflect_for_want_of_a_channel_at_the_same_wavevector_of_this_cell": {"lower Au": 0.0, "upper Ru": 50.0}, "change_in_the_resistance_on_every_other_k_point_percent": -2.4}}, "range_across_methods_as_percent_of_their_mean": 3.7, "what_it_adds_to_a_via_of_10_by_10_nm_in_r²SCAN_ohm": 13.6, "specific_resistance_if_the_join_scattered_every_electron_at_random_from_r²SCAN's_leads_fOhm_m2": 0.878}, "adhesion": {"lower Au | upper Ru": {"work_of_adhesion_J_m2": {"r²SCAN": 2.7, "PBEsol": 2.96, "RPBE": 2.0}, "work_functions_of_the_parted_faces_in_r²SCAN_eV": {"lower half": 5.17, "upper half": 5.02}}}, "the_last_work_in_two_codes_by_r²SCAN_on_the_relaxation's_k_points_J_m2": {"VASP": 2.73, "our DFT code": 2.71}, "with_copper_for_comparison": {"Au(111) | Cu(111)": {"specific_resistance_fOhm_m2": {"r²SCAN": 0.266, "PBEsol": 0.259, "LAK": 0.279, "PBEsol+SOC": 0.262}, "work_of_adhesion_J_m2": {"r²SCAN": 2.23, "PBEsol": 2.4, "RPBE": 1.48}}, "Cu(111) | Ru(0001)": {"specific_resistance_fOhm_m2": {"r²SCAN": 1.05, "PBEsol": 1.06, "LAK": 1.04}, "work_of_adhesion_J_m2": {"r²SCAN": 3.33, "PBEsol": 3.56, "RPBE": 2.57}}}, "bonds_and_charges_in_r²SCAN": {"lower Au | upper Ru": {"spacing_of_the_two_first_layers_A": 2.41, "their_ranges_of_heights_A": [0.24, 0.1], "pairs_of_the_two_materials": {"Au-Ru": {"shortest_A": 2.65, "within_3.37_A": {"per_nm2": 37.6, "mean_A": 2.84}}}, "atoms_at_the_interface": {"lower Au": {"Au": {"atoms": 13, "mean_bader_charge_e": -0.12}}, "upper Ru": {"Ru": {"atoms": 16, "mean_bader_charge_e": 0.07}}}}, "the leads' deeper relaxed planes": {"lower Au": {"Au": {"atoms": 26, "mean_bader_charge_e": 0.0}}, "upper Ru": {"Ru": {"atoms": 32, "mean_bader_charge_e": 0.02}}}, "net_bader_charge_e_per_nm2": {"lower Au": -1.8, "upper Ru": 1.8}}, "structure": {"about": "The relaxed slab. Its first 26 atoms and its next 32 are perfect crystal, which the lower and the upper lead continue.", "cell_A": [[10.6663, 0.0, 0.0], [-5.3332, 9.2373, 0.0], [0.0, 0.0, 34.0]], "atoms_A": [["Au", 5.743, 4.737, 8.831], ["Au", 4.923, 7.579, 8.831], ["Au", 9.436, 1.184, 8.831], ["Au", -2.051, 4.027, 8.831], ["Au", -2.872, 6.869, 8.831], ["Au", 1.641, 0.474, 8.831], ["Au", 0.82, 3.316, 8.831], ["Au", 0.0, 6.158, 8.831], ["Au", -0.82, 9.0, 8.831], ["Au", 3.692, 2.605, 8.831], ["Au", 2.872, 5.448, 8.831], ["Au", 2.051, 8.29, 8.831], ["Au", 6.564, 1.895, 8.831], ["Au", 4.513, 5.921, 6.5], ["Au", 3.692, 8.764, 6.5], ["Au", 8.205, 2.369, 6.5], ["Au", 7.384, 5.211, 6.5], ["Au", -4.102, 8.053, 6.5], ["Au", 0.41, 1.658, 6.5], ["Au", -0.41, 4.5, 6.5], ["Au", -1.231, 7.342, 6.5], ["Au", 3.282, 0.947, 6.5], ["Au", 2.461, 3.79, 6.5], ["Au", 1.641, 6.632, 6.5], ["Au", 6.154, 0.237, 6.5], ["Au", 5.333, 3.079, 6.5], ["Ru", 4.297, 8.155, 24.698], ["Ru", 1.631, 8.155, 24.698], ["Ru", -1.036, 8.155, 24.698], ["Ru", -3.702, 8.155, 24.698], ["Ru", 0.298, 1.227, 24.698], ["Ru", 8.297, 1.227, 24.698], ["Ru", 5.631, 1.227, 24.698], ["Ru", 2.964, 1.227, 24.698], ["Ru", 1.631, 3.537, 24.698], ["Ru", -1.036, 3.537, 24.698], ["Ru", 6.964, 3.537, 24.698], ["Ru", 4.297, 3.537, 24.698], ["Ru", 2.964, 5.846, 24.698], ["Ru", 0.298, 5.846, 24.698], ["Ru", -2.369, 5.846, 24.698], ["Ru", 5.631, 5.846, 24.698], ["Ru", 2.964, 7.385, 26.845], ["Ru", 0.298, 7.385, 26.845], ["Ru", -2.369, 7.385, 26.845], ["Ru", 5.631, 7.385, 26.845], ["Ru", 9.631, 0.457, 26.845], ["Ru", 6.964, 0.457, 26.845], ["Ru", 4.297, 0.457, 26.845], ["Ru", 1.631, 0.457, 26.845], ["Ru", 0.298, 2.767, 26.845], ["Ru", 8.297, 2.767, 26.845], ["Ru", 5.631, 2.767, 26.845], ["Ru", 2.964, 2.767, 26.845], ["Ru", 1.631, 5.076, 26.845], ["Ru", -1.036, 5.076, 26.845], ["Ru", 6.964, 5.076, 26.845], ["Ru", 4.297, 5.076, 26.845], ["Au", -0.945, 1.778, 15.907], ["Au", -2.203, 4.299, 15.891], ["Au", -3.566, 6.799, 15.908], ["Au", 1.628, 0.46, 15.716], ["Au", 1.476, 3.339, 15.952], ["Au", 0.124, 5.865, 15.916], ["Au", -1.149, 8.39, 15.954], ["Au", 4.062, 2.033, 15.907], ["Au", 3.028, 5.699, 15.918], ["Au", 1.716, 8.294, 15.918], ["Au", 6.875, 1.858, 15.891], ["Au", 5.55, 4.452, 15.892], ["Au", 4.541, 8.127, 15.954], ["Au", 8.239, 2.417, 13.484], ["Au", 7.312, 5.218, 13.484], ["Au", -4.204, 8.061, 13.449], ["Au", 0.465, 1.733, 13.449], ["Au", -0.377, 4.466, 13.553], ["Au", -1.274, 7.221, 13.476], ["Au", 3.307, 0.855, 13.447], ["Au", 2.58, 3.812, 13.482], ["Au", 1.636, 6.625, 13.532], ["Au", 6.092, 0.208, 13.559], ["Au", 5.351, 3.012, 13.482], ["Au", 4.513, 5.975, 13.564], ["Au", 3.6, 8.857, 13.482], ["Au", 6.971, 3.552, 11.152], ["Au", 6.126, 6.395, 11.151], ["Au", 10.641, 0.024, 11.147], ["Au", -0.811, 2.862, 11.15], ["Au", -1.643, 5.659, 11.15], ["Au", -2.477, 8.498, 11.144], ["Au", 2.079, 2.139, 11.145], ["Au", 1.237, 4.979, 11.174], ["Au", 0.408, 7.806, 11.173], ["Au", 4.931, 1.399, 11.151], ["Au", 4.121, 4.28, 11.154], ["Au", 3.269, 7.109, 11.174], ["Au", 7.768, 0.72, 11.153], ["Ru", 2.977, 7.381, 18.29], ["Ru", 0.295, 7.4, 18.289], ["Ru", -2.374, 7.395, 18.326], ["Ru", 5.667, 7.377, 18.327], ["Ru", 9.639, 0.455, 18.327], ["Ru", 6.963, 0.469, 18.316], ["Ru", 4.285, 0.496, 18.327], ["Ru", 1.63, 0.458, 18.369], ["Ru", 0.269, 2.74, 18.327], ["Ru", 8.305, 2.749, 18.274], ["Ru", 5.607, 2.767, 18.273], ["Ru", 2.955, 2.76, 18.326], ["Ru", 1.618, 5.067, 18.289], ["Ru", -1.046, 5.071, 18.315], ["Ru", 6.972, 5.093, 18.273], ["Ru", 4.306, 5.07, 18.316], ["Ru", 4.294, 8.143, 20.394], ["Ru", 1.634, 8.15, 20.384], ["Ru", -1.024, 8.159, 20.392], ["Ru", -3.697, 8.148, 20.4], ["Ru", 0.287, 1.226, 20.4], ["Ru", 8.295, 1.224, 20.38], ["Ru", 5.635, 1.234, 20.382], ["Ru", 2.967, 1.237, 20.4], ["Ru", 1.62, 3.546, 20.393], ["Ru", -1.044, 3.537, 20.382], ["Ru", 6.964, 3.537, 20.364], ["Ru", 4.295, 3.54, 20.379], ["Ru", 2.957, 5.846, 20.384], ["Ru", 0.3, 5.852, 20.384], ["Ru", -2.367, 5.846, 20.379], ["Ru", 5.634, 5.839, 20.38], ["Ru", 2.964, 7.384, 22.551], ["Ru", 0.298, 7.386, 22.55], ["Ru", -2.366, 7.385, 22.549], ["Ru", 5.631, 7.384, 22.549], ["Ru", 9.629, 0.454, 22.55], ["Ru", 6.963, 0.456, 22.546], ["Ru", 4.298, 0.458, 22.548], ["Ru", 1.63, 0.457, 22.559], ["Ru", 0.295, 2.766, 22.549], ["Ru", 8.295, 2.766, 22.536], ["Ru", 5.63, 2.768, 22.536], ["Ru", 2.961, 2.769, 22.549], ["Ru", 1.629, 5.076, 22.55], ["Ru", -1.035, 5.076, 22.546], ["Ru", 6.965, 5.075, 22.536], ["Ru", 4.296, 5.076, 22.546]]}, "run_times": ["r²SCAN relaxation of a bulk crystal, in our DFT code, 2 runs (1 to 2 atoms): 7 s each on 8 vCPUs (AMD EPYC).", "r²SCAN relaxation of the bulk crystals on their common plane lattice, in our DFT code (1 atoms): 12 s on 16 vCPUs (AMD EPYC).", "search for the stack's forms with the learned potentials PET-MAD-XS and PET-MAD, 2 runs (145 atoms): 601 to 671 s each on 16 vCPUs (AMD EPYC).", "r²SCAN relaxation of the stack, in our DFT code, 8 runs (143 to 146 atoms): 193 to 904 s each on 32 vCPUs (AMD EPYC, AMD EPYC 9755, Intel Xeon).", "r²SCAN single point of a strained bulk crystal, in our DFT code (1 atoms): 21 s on 16 vCPUs (Intel Xeon).", "r²SCAN single point, in our DFT code (145 atoms): 1,375 s on 32 vCPUs (AMD EPYC).", "r²SCAN relaxation of one of the parted halves, in our DFT code, 2 runs (65 to 80 atoms): 93 to 149 s each on 16 vCPUs (AMD EPYC).", "r²SCAN single point, in our DFT code, 2 runs (65 to 80 atoms): 754 to 880 s each on 16 vCPUs (AMD EPYC, Intel Xeon).", "PBEsol relaxation of a bulk crystal, in our DFT code, 2 runs (1 to 2 atoms): 6 to 10 s each on 8 vCPUs (AMD EPYC).", "PBEsol single point, in our DFT code, 2 runs (65 to 80 atoms): 860 to 1,590 s each on 16 vCPUs (Intel Xeon).", "RPBE relaxation of a bulk crystal, in our DFT code, 2 runs (1 to 2 atoms): 6 to 7 s each on 8 vCPUs (AMD EPYC).", "RPBE single point, in our DFT code, 2 runs (65 to 80 atoms): 443 to 450 s each on 16 vCPUs (AMD EPYC, Intel Xeon).", "PBEsol single point, in our DFT code (145 atoms): 43 s on one H100.", "RPBE single point, in our DFT code (145 atoms): 39 s on one H100.", "r²SCAN transmission in our DFT code (293 atoms): 223 s on one H100.", "PBEsol transmission in our DFT code (293 atoms): 187 s on one H100.", "LAK transmission in our DFT code (293 atoms): 302 s on one H100.", "PBEsol+SOC transmission in our DFT code (293 atoms): 1,253 s on one H100."]}